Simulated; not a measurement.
{"step": "SiI2CH2CHCH2* → SiICH2CHCH2* + I*", "face": "IrSi(011)", "about": "Part of a network of reactions for the thermal atomic layer deposition of IrSi on itself. The slab was cut from the crystal at rev-vdW-DF2's lattice (a = 5.556, b = 3.295, c = 6.265 Å), and is 7.4 Å thick, with its lowest 50% of atoms held and Si outermost. In rev-vdW-DF2 it had the lowest surface energy, by only 1 to 3%, of 38 endings of 9 low-index faces that aren't polar, each in its smallest cell, at chemical potentials midway between those of the film's equilibria with its two neighbouring solids. In rev-vdW-DF2's tests of this slab with Cl, CO and an adatom, a finer k-mesh than the energies' moved an energy of adsorption by up to 0.03 eV (1.6%), and more held layers by 0.07 eV (4.1%), where the percentages are of those energies' mean size.", "method": "Plane-wave PAW DFT in our DFT code. rev-vdW-DF2 made the structures and vibrations, from starts that learned potentials proposed, and r²SCAN+rVV10, optB88-vdW and RPBE are single points on those structures. optB88-vdW is close kin to rev-vdW-DF2, so their agreement shows little, and RPBE has no dispersion, so it binds large fragments too weakly. A star marks what is adsorbed. Each fragment is alone in its cell on a clean face, where a film that grows is crowded and rough. Energies are electronic, with no zero-point energy unless they say so. The slab is Ir48Si48, with its lowest 48 atoms held, in a cell of 1.57 nm² by 25 Å, with a dipole correction. Its k-mesh is 2×2 shifted for structures and 2×2 shifted for energies, which are extrapolated from a Gaussian smearing of 0.2 eV. Each energy had a search for lower electronic states. rev-vdW-DF2's also tested for a magnet, and the other methods have spin only where it found one. Wavenumbers are with the slab held still, so by the reduced mass the stretch of a bond to one of its atoms is too low, by up to about half where that atom is much the lighter. Reactants and products are each at their lowest found, and apart, from runs that aren't among those timed here. Atoms count as bonded within 1.22 times the sum of their covalent radii plus 0.1 Å, and hollows of different stacking aren't told apart.", "search": "The learned potential PET-MAD began 18 scans and 40 guesses with the bonds half made, and refined the lowest, which it also tried at 24 other places. Another learned potential climbed from 32 copies of the lowest tops. DFT tried 4 of the lowest paths, and a lower one may exist. Moves between sites and conformers are taken to be faster than the step. One calculator jumped between all these structures, which is the likely cause of any warning on its trajectory's energy.", "known_errors": ["Against 15 barriers of small molecules on Ru, Rh, Ir and NiAl, derived from measurements (three are those of functionals that match molecular beams, one of them RPBE), the mean absolute error was 0.41 eV (46% of the mean size) in rev-vdW-DF2, 0.50 (55%) in r²SCAN+rVV10, 0.35 (39%) in optB88-vdW and 0.16 (18%) in RPBE. On average rev-vdW-DF2 put the 7 from the gas 0.56 eV (77%) too low, the 5 splittings on the surface 0.29 eV (31%) too low and the 3 recombinations 0.28 eV (22%) too high. In rev-vdW-DF2, 29 differences between them of over 0.2 eV (0.87 on average) were 58% off, and 86% had the right sign. So rev-vdW-DF2 missed our pass mark (0.2 eV and 25%, with differences under 50% off and 85% right in sign). RPBE met it. Trends between faces are barely tested. No measured case had a halogen, a precursor or a large ligand, or was on Mo or a silicide.", "A random 162 steps were searched again on PET-MAD alone, about three times as hard and from another seed. In rev-vdW-DF2 its top was over 0.1 eV lower (about 14% of a typical barrier) in 24, and that much higher in 11. Only 10 of the lower ones were converged saddles that lead to the products, and those were at most 0.5 eV lower.", "As a test of the program alone, VASP made r²SCAN+rVV10 single points on the same structures for 1099 steps of smaller fragments without spin. Its barriers differed from our DFT code's by a mean 0.004 eV (0.6% of their mean size), and by at most 0.03."], "outcome": "The top is a saddle that was converged on DFT's forces, with a negative curvature along its mode. DFT relaxations from its two sides gave the structures before and after it. Those could stop at 0.05 eV/Å, so either may be a shelf and no true minimum.", "top_above_the_reactants_eV": {"rev-vdW-DF2": 0.09, "r²SCAN+rVV10": 0.09, "optB88-vdW": 0.13, "RPBE": 0.14, "range": "0.05 eV, 44% of their mean size (0.04 eV without RPBE)"}, "reaction_energy_eV": {"rev-vdW-DF2": -0.63, "r²SCAN+rVV10": -0.82, "optB88-vdW": -0.48, "RPBE": -0.58, "range": "0.34 eV, 54% of their mean size (0.34 eV without RPBE)", "signs": "agree"}, "rates": {"about": "By transition-state theory, at kT/h over the highest in free energy of the top and the two sides, with no tunnelling, diffusion or count of equivalent paths. Where two fragments meet, a constant is per site, and is to be multiplied by both coverages. The adsorbate's atoms vibrate harmonically on a rigid slab, with imaginary modes and those under 50 cm⁻¹ raised to that, which understates the entropy of what is loosely bound.", "°C": [200, 300, 400], "forward": {"rev-vdW-DF2_zero_point_change_to_the_top_eV": -0.01, "rev-vdW-DF2_prefactor_over_the_top_at_300_°C_per_s": "1.9e+12", "log10_rate_constant_per_s": {"rev-vdW-DF2": [11.4, 11.6, 11.7], "r²SCAN+rVV10": [11.3, 11.5, 11.6], "optB88-vdW": [11.0, 11.2, 11.4], "RPBE": [10.9, 11.1, 11.3], "range": [0.5, 0.5, 0.4], "range_without_RPBE": [0.4, 0.4, 0.3]}}, "backward": {"rev-vdW-DF2_zero_point_change_to_the_top_eV": -0.01, "rev-vdW-DF2_prefactor_over_the_top_at_300_°C_per_s": "2.3e+12", "log10_rate_constant_per_s": {"rev-vdW-DF2": [4.8, 6.2, 7.1], "r²SCAN+rVV10": [2.7, 4.4, 5.6], "optB88-vdW": [5.9, 7.1, 7.9], "RPBE": [4.8, 6.2, 7.1], "range": [3.2, 2.7, 2.3], "range_without_RPBE": [3.2, 2.7, 2.3]}}}, "in_rev-vdW-DF2": {"apart": {"SiI2CH2CHCH2*": "C to 1 Si (×2); Si to 1 Ir; I to 1 Si", "SiICH2CHCH2*": "C to 1 Ir; C to 1 Si; Si to 2 Ir; I to 1 Si", "I*": "I to 1 Si"}, "along_the_path": {"before": {"eV_against_the_top_on_the_structures_mesh": -0.04, "parting_Si9–I11_Å": 2.67, "bonded": "C to 1 Si (×2); Si to 1 Ir; I to 1 Si (×2)"}, "top": {"eV_against_the_top_on_the_structures_mesh": 0.0, "parting_Si9–I11_Å": 2.8, "bonded": "C to 1 Si (×2); Si to 1 Ir; I to 1 Si (×2)"}, "after": {"eV_against_the_top_on_the_structures_mesh": -0.49, "parting_Si9–I11_Å": 3.94, "bonded": "C to 1 Si (×2); Si to 2 Ir; I to 1 Si (×2)"}}, "at_the_top": {"bonds_to_the_slab_Å": {"C1–Si(s)": [1.95], "C4–Si(s)": [1.97], "Si9–Ir(s)": [2.3], "I10–Si(s)": [2.92], "I11–Si(s)": [2.75]}, "own_bonds_Å": {"C1–C4": 1.57, "C4–C6": 1.54, "C6–Si9": 1.92, "Si9–I10": 2.61, "Si9–I11": 2.8}, "bader_charge_e": -0.81, "bader_charges_e": {"C1": -0.6, "C4": -0.55, "C6": -0.66, "Si9": 1.63, "I10": -0.39, "I11": -0.33}, "work_function_eV": {"clean": 4.95, "with_it": 4.58}, "d_band_centre_of_the_bonded_atoms_when_clean_eV": -2.08, "largest_move_of_a_slab_atom_Å": 0.41, "wavenumbers_cm-1": "14 37 49 55 78 89 146 181 215 243 335 349 399 457 575 639 704 707 858 966 1008 1067 1099 1156 1180 1248 1353 1380 2901 2923 2939 2965 2973", "structure_Å": "C1 0.00 0.00 1.99; H2 -0.65 0.83 2.31; H3 0.82 -0.07 2.73; C4 -0.82 -1.34 1.97; H5 -1.65 -1.27 2.70; C6 0.09 -2.52 2.36; H7 0.12 -2.71 3.44; H8 1.13 -2.29 2.05; Si9 -0.21 -4.18 1.44; I10 -1.98 -5.49 2.83; I11 2.14 -5.12 2.65; Si(s) 0.64 0.54 0.23; Si(s) -1.55 -1.71 0.19; Ir(s) -0.97 -4.08 -0.73; Si(s) -2.94 -5.28 0.08; Si(s) 3.06 -4.88 0.07"}}, "doubts": ["Some of these results are doubtful; see the notes after them."], "notes_on_the_results": {"doubts": ["On a rigid slab the saddle has no imaginary mode, so its lowest one is left out of the rates."]}, "run_times": ["a search for a fragment's poses with the learned potential PET-MAD (107 atoms): 1,007 s on 16 vCPUs (Intel Xeon).", "a search for a step's saddles with the learned potential PET-MAD (107 atoms): 501 s on 16 vCPUs (AMD EPYC).", "rev-vdW-DF2 search for a saddle and its ends in our DFT code, with the learned potential PET-MAD choosing the steps, 2 runs (107 atoms): 497 to 820 s each on 16 vCPUs (AMD EPYC).", "rev-vdW-DF2 relaxation of a slab in our DFT code (96 atoms): 55 s on 16 vCPUs (AMD EPYC).", "rev-vdW-DF2 single point on a slab in our DFT code, with a search for lower electronic states, 3 runs (96 to 107 atoms): 29 to 337 s each on 16 vCPUs (AMD EPYC).", "r²SCAN+rVV10 single point on a slab in our DFT code, with a search for lower electronic states, 2 runs (96 to 107 atoms): 116 to 229 s each on 16 vCPUs (AMD EPYC, Intel Xeon).", "optB88-vdW single point on a slab in our DFT code, with a search for lower electronic states, 2 runs (96 to 107 atoms): 31 to 50 s each on 16 vCPUs (AMD EPYC).", "RPBE single point on a slab in our DFT code, with a search for lower electronic states, 2 runs (96 to 107 atoms): 21 to 107 s each on 16 vCPUs (AMD EPYC, Intel Xeon).", "searches for saddles and their ends with a learned potential, and not DFT (107 atoms): 25 s on one shared H100.", "rev-vdW-DF2 force constants of an adsorbate by finite differences in our DFT code, 2 runs (107 atoms): 1,050 to 1,058 s each on 16 vCPUs (AMD EPYC)."]}